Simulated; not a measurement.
{"formula": "MgZr2", "space_group": "Cmcm", "property": "relaxed structure and formation energy", "method": {"name": "r²SCAN", "program": "dft", "known_error": "On alloys and other crystals with few anions or none in our tests, it missed measured formation enthalpies by 0.05 eV per atom and volumes by 1.5% on average. Its competing phases and elements may have used any of our builds. Put on one zero, their energies agreed within 0.13 meV per atom in nine of ten, but about one magnetic run in fifty ended in another state."}, "notes": ["A learned potential took the relaxation's first steps, and DFT finished it. No distortion of lower symmetry was looked for, except any that an order of spins or orbitals brings, so the crystal may be unstable against one.", "The hull is built from a list of measured and predicted phases of these elements, in the same method. Most of those were relaxed by a learned potential and then loosely by DFT, which in a few left the potential's cell as it was.", "In our tests the cohesive energies of 22 transition metals missed by 0.4 eV per atom on average, and a compound carries its elements' errors in proportion.", "The states at the Fermi level are averaged over about 0.1 eV.", "A label such as Zr1 counts that element's sites, in the structure's order.", "The formation energy is relative to hcp Mg and ω-Zr (lower in r²SCAN than its usual form)."], "caution": "Some of these results are doubtful; see the notes after them.", "values": {"formation_energy_eV_per_atom": 0.026, "energy_above_hull_meV_per_atom": 41, "cohesive_energy_eV_per_atom": 4.34, "band_gap_eV": 0.0, "states_at_fermi_level_per_eV_per_atom": 0.69, "unenhanced_sommerfeld_coefficient_mJ_per_K2_per_mol_of_atoms": 1.63, "density_g_per_cm3": 4.96, "volume_Å3_per_atom": 23.07, "magnetic_order": "antiferromagnetic", "kind_of_order_is_decided_in_this_method": false, "net_moment_μB_per_formula_unit": 0.0, "dimensions_of_bonding": 3, "is_polar": false, "nearest_neighbours_Å": {"Mg–Mg": 3.12, "Zr–Zr": 3.12}, "neighbours": {"Mg": "4 Mg (2 at 3.12 and 2 at 3.14 Å) and 8 Zr (6 at 3.26 and 2 at 3.27 Å) [anticuboctahedron]", "Zr1": "6 Zr (2 at 3.12, 2 at 3.13 and 2 at 3.14 Å) and 6 Mg at 3.26 Å [anticuboctahedron]", "Zr2": "10 Zr at 3.12 to 3.21 Å and 2 Mg at 3.27 Å [anticuboctahedron]"}, "lowest_mixture_of_other_formulas": [{"formula": "MgZr", "space_group": "P4/nmm", "share_of_atoms": 0.667, "formation_energy_eV_per_atom": -0.023, "structure_is_from": "OQMD"}, {"formula": "Zr", "share_of_atoms": 0.333}], "energy_above_that_mixture_meV_per_atom": 41}, "structure": {"cell": {"a": 3.137, "b": 16.846, "c": 5.239}, "sites": [["Mg", "4c", 0, 0.0505, 0.25], ["Zr", "4c", 0, 0.3809, 0.25], ["Zr", "4c", 0, 0.7208, 0.25]], "relaxed_in": "r²SCAN", "before_relaxation": {"source": "a calculated one from the Open Quantum Materials Database", "space_group": "Cmcm", "cell": {"a": 3.133, "b": 16.701, "c": 5.262}, "sites": [["Mg", "4c", 0, 0.0513, 0.25], ["Zr", "4c", 0, 0.3813, 0.25], ["Zr", "4c", 0, 0.7211, 0.25]]}}, "notes_on_the_results": {"notes": ["Another structure of this formula, one built by analogy in space group I4/mmm, lies 28 meV per atom below the crystal. That structure has a formation energy of −0.002 eV per atom and 23.3 Å³ per atom, and is listed with 3 atoms in its primitive cell. On its own mesh of k-points, that structure's gap is zero in r²SCAN.", "The magnetic order is undecided, since the lowest states are too close to rank with confidence. Only some starts reach its moments, and DFT often gives such a metal moments that the real one lacks, so this one's may not be real."]}, "run_times": {"relaxation_and_ground_state": ["The learned potential PET-MAD, first guess at the structure, which DFT may not use (6 atoms): 10 s on 4 vCPUs (AMD EPYC).", "r²SCAN single point, 9 runs: from 11 s (6 atoms, 288 k-points, light settings) to 44 s (12 atoms, 144 k-points, spin-polarised, light settings) on 4 vCPUs (Intel Xeon), summing to 4.2 min.", "r²SCAN single point, 5 runs (spin-polarised): from 24 s (12 atoms, 144 k-points, light settings) to 44 s (6 atoms, 864 k-points) on 16 vCPUs (Intel Xeon), summing to 2.5 min.", "r²SCAN relaxation (6 atoms, 288 k-points, 6 steps): 24 s on 4 vCPUs (Intel Xeon).", "r²SCAN relaxation (6 atoms, 864 k-points, spin-polarised, 5 steps): 88 s on 16 vCPUs (Intel Xeon).", "r²SCAN single point with band energies (6 atoms, 864 k-points, bands at 291 k-points, spin-polarised): 34 s on 16 vCPUs (Intel Xeon).", "Together these used 91 vCPU-minutes."]}}